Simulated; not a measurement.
{"material": "amorphous Si₅₆Al₃₆Ba₈ oxynitride with 7% N", "family": "silicate glasses and oxynitrides", "design": {"base": "Si", "second": "Al", "second_percent": 36, "third": "Ba", "third_percent": 8, "fourth": null, "fourth_percent": 0, "nitrogen": 7}, "nominal_atomic_percent": {"Al": 13.43, "Ba": 2.98, "N": 4.39, "O": 58.31, "Si": 20.89}, "method": "One cell of this glass, which learned potentials quenched from the melt and DFT then relaxed. One cell's values scatter about the glass's. Springs kept the hot anions from pairing. So fast a quench leaves more disorder than a real glass has, and the composition may really crystallise or unmix. VASP then calculated the cells in r²SCAN+rVV10 at one k-point, without spin. A cell counts as relaxed if no force is over 0.15 eV/Å. A learned potential proposes how the ions follow a strain or a field, and directions in which it slides are pinned. That can leave one cell's modulus a fifth too high. The moduli are Voigt's averages, an upper bound. Neighbours are counted within 1.32 times the cation's usual distance to its three nearest anions, and their means are over the cations. The mean bond length averages each kind of bond's median. The formation energy is from the elements' crystals and molecules, whose runs had their own cutoff and k-meshes, with no correction. The electrons' responses are plain r²SCAN's. The spectrum is of independent electrons on a finer mesh, with the empty bands raised by HSE06's shift. Tauc's line is fitted where α is 30,000 to 200,000 per cm, and no gap is given where it ends well below the cells' lowest transitions. The index is at 633 nm, from ε∞ in a finite field, with that spectrum's dispersion.", "check_against_measurements": {"summary": "Against measurements on dense films and bulk glasses of oxides and oxynitrides, this method's mean error, and its root-mean-square error in a change, were: density 1% low and 5% (45 cases); Young's modulus 18% low and 21% (29 cases); index 1% high and 3% (34 cases); dielectric constant κ 3% low and 37% (76 cases); Tauc gap 13% low and 23% (31 cases, and 1 with no value). Over amorphous materials of all sorts, they were 1% high and 2% for 50 bond lengths, and 1% high and 13% for 53 coordination numbers. No formation energy or thermal conductivity was compared.", "properties": {"density": {"bar": "met", "least_change_taken_as_resolved": "12%"}, "Young's modulus": {"bar": "missed, with an error in a change of 21% (23% among films), against a bar of 11% and 64% for predicting no change", "least_change_taken_as_resolved": "26%"}, "refractive index": {"bar": "missed, with an error in a change of 4.1% among films, against a bar of 3.5% and 19% for predicting no change", "least_change_taken_as_resolved": "7%"}, "dielectric constant κ": {"bar": "missed, with an error in a change of 37% (45% among films), against a bar of 15% and 90% for predicting no change", "least_change_taken_as_resolved": "45%"}, "Tauc gap": {"bar": "missed, with an error in a change of 23%, against a bar of 9% and 39% for predicting no change", "least_change_taken_as_resolved": "26%"}, "mean bond length": {"bar": "missed, with an error in a change of 2.7% among films, against a bar of 2% and 22% for predicting no change", "least_change_taken_as_resolved": "4%"}, "mean coordination number": {"bar": "missed, with an error in a change of 13% (15% among films), against a bar of 10% and 69% for predicting no change", "least_change_taken_as_resolved": "17%"}}}, "atoms_in_the_cell": {"Al": 13, "Ba": 3, "N": 5, "O": 57, "Si": 21}, "density_g_per_cm3": 2.849, "youngs_modulus_gpa": 89.34, "mean_coordination": 4.378, "mean_bond_length_angstrom": 1.88, "formation_energy_ev_per_atom": -2.912, "static_dielectric_constant": 6.639, "refractive_index": 1.59, "tauc_gap_ev": 6.038, "bulk_modulus_gpa": 57.013, "shear_modulus_gpa": 36.058, "electronic_dielectric_constant": 2.491, "hse06_gap_between_levels_at_gamma_ev": 4.813, "failures": [], "structure_from_the_learned_potential": {"cubic_cell_side_angstrom": 11.113, "positions_angstrom": {"Al": [[1.829, 6.502, 3.22], [3.969, 10.874, 0.259], [5.494, 2.918, 6.593], [7.41, 10.233, 7.404], [4.555, 5.564, 6.822], [11.076, 2.209, 8.214], [8.49, 2.436, 9.985], [0.1, 6.627, 9.426], [6.558, 7.819, 1.441], [3.595, 5.206, 10.028], [7.496, 9.836, 10.544], [8.015, 5.224, 2.068], [9.232, 4.871, 8.217]], "Ba": [[10.938, 3.287, 3.615], [4.184, 8.587, 4.868], [5.209, 2.875, 1.159]], "N": [[6.28, 2.322, 5.076], [7.555, 8.088, 11.034], [6.782, 6.283, 9.168], [5.905, 6.777, 6.499], [3.164, 4.934, 0.73]], "O": [[6.842, 1.929, 10.227], [6.898, 4.879, 4.915], [6.606, 10.759, 9.01], [0.279, 8.301, 9.639], [6.784, 0.258, 3.408], [6.489, 10.734, 5.989], [11.006, 10.116, 4.989], [0.244, 10.811, 9.172], [10.51, 3.807, 7.954], [1.06, 5.536, 10.392], [1.085, 9.511, 7.226], [7.361, 8.576, 7.86], [3.611, 7.023, 10.582], [9.891, 8.271, 3.385], [3.246, 5.259, 8.298], [9.127, 10.502, 7.509], [3.231, 7.206, 2.401], [1.264, 7.893, 4.134], [4.467, 0.95, 10.194], [3.082, 6.497, 6.252], [2.641, 9.289, 9.274], [8.177, 7.249, 5.027], [9.489, 1.499, 8.841], [0.864, 3.487, 1.022], [5.805, 4.361, 7.575], [5.846, 9.05, 2.504], [5.457, 1.734, 7.853], [0.387, 1.084, 6.849], [7.627, 6.954, 2.55], [7.059, 10.733, 0.846], [4.691, 9.344, 10.887], [2.252, 10.951, 5.467], [9.638, 2.723, 0.128], [1.655, 4.315, 6.369], [0.239, 1.08, 1.201], [4.204, 4.058, 5.849], [0.586, 9.866, 2.462], [8.009, 5.395, 0.352], [2.354, 4.95, 3.958], [0.792, 2.248, 9.796], [9.06, 10.418, 10.217], [2.3, 10.699, 0.597], [4.79, 8.073, 8.488], [2.176, 0.757, 2.97], [9.457, 6.233, 9.483], [5.455, 6.451, 1.266], [0.742, 6.376, 7.815], [4.448, 0.432, 4.535], [7.91, 3.906, 9.091], [0.829, 5.888, 1.949], [7.174, 3.783, 2.668], [9.409, 5.544, 3.204], [2.57, 2.424, 4.775], [8.86, 2.953, 4.577], [8.434, 5.564, 6.908], [4.742, 0.285, 1.753], [5.168, 4.326, 10.048]], "Si": [[1.423, 4.991, 0.755], [1.321, 0.006, 1.763], [2.892, 0.874, 4.41], [3.93, 8.477, 9.792], [8.001, 6.62, 10.37], [6.419, 4.648, 9.059], [0.103, 2.329, 0.126], [2.006, 5.692, 7.206], [3.88, 6.456, 1.138], [6.128, 10.612, 2.122], [9.745, 10.965, 8.918], [7.378, 6.103, 5.864], [0.781, 10.756, 6.216], [0.15, 9.038, 3.786], [7.387, 3.42, 4.307], [6.093, 0.669, 4.814], [1.064, 9.44, 8.864], [8.889, 7.048, 3.6], [5.798, 1.077, 9.291], [2.717, 3.983, 5.176], [6.261, 7.465, 8.037]]}}, "structure_relaxed_by_dft": {"cubic_cell_side_angstrom": 11.081, "positions_angstrom": {"Al": [[1.819, 6.522, 3.181], [3.947, 10.834, 0.261], [5.441, 2.917, 6.556], [7.412, 10.188, 7.381], [4.531, 5.565, 6.789], [11.052, 2.221, 8.221], [8.432, 2.413, 9.947], [0.137, 6.573, 9.368], [6.565, 7.774, 1.447], [3.431, 5.194, 9.99], [7.467, 9.809, 10.507], [8.052, 5.176, 2.062], [9.177, 4.844, 8.209]], "Ba": [[10.894, 3.175, 3.634], [4.199, 8.58, 4.827], [5.215, 2.89, 1.15]], "N": [[6.238, 2.317, 5.047], [7.558, 8.064, 11.012], [6.78, 6.25, 9.143], [5.897, 6.767, 6.48], [3.159, 4.903, 0.777]], "O": [[6.777, 1.923, 10.174], [6.858, 4.875, 4.865], [6.58, 10.721, 8.974], [0.314, 8.239, 9.653], [6.783, 0.256, 3.394], [6.491, 10.684, 5.97], [10.973, 10.116, 4.984], [0.256, 10.778, 9.191], [10.504, 3.83, 8.002], [1.231, 5.487, 10.272], [1.058, 9.48, 7.233], [7.368, 8.541, 7.87], [3.596, 6.999, 10.574], [9.866, 8.248, 3.385], [3.223, 5.287, 8.228], [9.13, 10.462, 7.49], [3.27, 7.191, 2.416], [1.277, 7.902, 4.127], [4.415, 0.924, 10.142], [3.069, 6.496, 6.166], [2.65, 9.264, 9.253], [8.173, 7.218, 5.023], [9.465, 1.503, 8.815], [0.759, 3.567, 1.037], [5.763, 4.348, 7.54], [5.854, 9.017, 2.497], [5.391, 1.715, 7.799], [0.395, 1.1, 6.862], [7.638, 6.899, 2.543], [7.031, 10.721, 0.826], [4.695, 9.309, 10.878], [2.253, 10.928, 5.494], [9.554, 2.691, 0.146], [1.632, 4.317, 6.312], [0.248, 1.13, 1.252], [4.184, 4.074, 5.786], [0.545, 9.85, 2.446], [8.016, 5.362, 0.349], [2.297, 4.933, 3.883], [0.784, 2.256, 9.812], [9.026, 10.408, 10.197], [2.276, 10.663, 0.59], [4.784, 8.034, 8.478], [2.175, 0.716, 2.979], [9.458, 6.192, 9.462], [5.473, 6.4, 1.26], [0.727, 6.406, 7.735], [4.444, 0.404, 4.531], [7.854, 3.885, 9.068], [0.83, 6.026, 1.842], [7.219, 3.731, 2.655], [9.435, 5.503, 3.208], [2.567, 2.42, 4.736], [8.83, 2.939, 4.654], [8.412, 5.506, 6.87], [4.722, 0.284, 1.752], [5.063, 4.334, 9.995]], "Si": [[1.435, 5.014, 0.756], [1.306, 0.008, 1.764], [2.892, 0.857, 4.412], [3.928, 8.442, 9.782], [7.998, 6.594, 10.342], [6.351, 4.628, 9.041], [0.063, 2.352, 0.158], [1.988, 5.709, 7.128], [3.896, 6.415, 1.147], [6.116, 10.586, 2.11], [9.731, 10.937, 8.903], [7.354, 6.074, 5.843], [0.774, 10.731, 6.229], [0.144, 9.03, 3.784], [7.367, 3.4, 4.307], [6.09, 0.658, 4.802], [1.066, 9.403, 8.872], [8.89, 7.006, 3.601], [5.741, 1.06, 9.237], [2.695, 3.988, 5.117], [6.254, 7.438, 8.022]]}}, "run_times": ["melt and quench on the learned potential PET-MAD-S 1.6 (with VASP's single points, to correct its pressure), 6 runs (99 to 102 atoms): 7,071 to 8,242 s each on 4 vCPUs (AMD EPYC).", "r²SCAN+rVV10 relaxation in VASP, 6 runs (99 to 102 atoms): 529 to 771 s each on 16 vCPUs (AMD EPYC, Intel Xeon).", "r²SCAN response to a field in VASP, 4 runs (99 to 102 atoms): 1,437 to 3,379 s each on 16 vCPUs (AMD EPYC).", "r²SCAN+rVV10 force constants in VASP, 4 runs (99 to 102 atoms): 777 to 929 s each on 16 vCPUs (AMD EPYC).", "r²SCAN+rVV10 elastic constants in VASP, 6 runs (99 to 102 atoms): 677 to 1,478 s each on 16 vCPUs (AMD EPYC, Intel Xeon).", "HSE06 levels in VASP, 4 runs (99 to 102 atoms): 150 to 272 s each on 16 vCPUs (AMD EPYC, Intel Xeon).", "r²SCAN optical spectrum in VASP, 4 runs (99 to 102 atoms): 458 to 733 s each on 16 vCPUs (AMD EPYC, Intel Xeon)."]}